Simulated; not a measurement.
{"formula": "Y6MgIn5", "space_group": "Cmmm", "property": "relaxed structure and formation energy", "method": {"name": "r²SCAN", "program": "dft", "known_error": "On alloys and other crystals with few anions or none in our tests, it missed measured formation enthalpies by 0.05 eV per atom and volumes by 1.5% on average. Its competing phases and elements may have used any of our builds. Put on one zero, their energies agreed within 0.13 meV per atom in nine of ten, but about one magnetic run in fifty ended in another state."}, "notes": ["A learned potential took the relaxation's first steps, and DFT finished it. No distortion of lower symmetry was looked for, except any that an order of spins or orbitals brings, so the crystal may be unstable against one.", "The hull is built from a list of measured and predicted phases of these elements, in the same method. Most of those were relaxed by a learned potential and then loosely by DFT, which in a few left the potential's cell as it was.", "In our tests the cohesive energies of 22 transition metals missed by 0.4 eV per atom on average, and a compound carries its elements' errors in proportion.", "The states at the Fermi level are averaged over about 0.1 eV.", "A label such as Y1 counts that element's sites, in the structure's order.", "The formation energy is relative to hcp Y (ferromagnetic in r²SCAN, unlike the real metal; the moments lower that metal by about 40 meV per Y atom), hcp Mg and tetragonal In.", "Our list of phases has no other structure of this formula, so none was compared."], "values": {"formation_energy_eV_per_atom": -0.553, "energy_above_hull_meV_per_atom": 31, "cohesive_energy_eV_per_atom": 3.76, "band_gap_eV": 0.0, "states_at_fermi_level_per_eV_per_atom": 0.47, "unenhanced_sommerfeld_coefficient_mJ_per_K2_per_mol_of_atoms": 1.12, "density_g_per_cm3": 5.91, "volume_Å3_per_atom": 26.48, "magnetic_order": "none", "dimensions_of_bonding": 3, "is_polar": false, "nearest_neighbours_Å": {"Y–In": 3.18, "Y–Mg": 3.27}, "neighbours": {"Y1": "6 In (2 at 3.18, 2 at 3.22 and 2 at 3.23 Å), 2 Mg at 3.27 Å and 6 Y (1 at 3.68, 4 at 3.78 and 1 at 3.85 Å)", "Y2": "7 In at 3.24 to 3.32 Å, 1 Mg at 3.28 Å and 6 Y at 3.70 to 3.79 Å", "Mg": "8 Y (4 at 3.27 and 4 at 3.28 Å) and 6 In (4 at 3.66 and 2 at 3.77 Å)", "In1": "8 Y (4 at 3.22 and 4 at 3.29 Å)", "In2": "8 Y (2 at 3.18, 4 at 3.24 and 2 at 3.32 Å) and 2 Mg at 3.66 Å", "In3": "8 Y (2 at 3.23, 2 at 3.24 and 4 at 3.26 Å) [cube]"}, "shortest_distances_of_other_pairs_Å": {"In–In": 3.75}, "lowest_mixture_of_other_formulas": [{"formula": "Y3In2", "space_group": "I4/mcm", "share_of_atoms": 0.417, "formation_energy_eV_per_atom": -0.592, "structure_is_by_analogy": true}, {"formula": "YIn", "space_group": "Cmcm", "share_of_atoms": 0.333, "formation_energy_eV_per_atom": -0.621, "structure_is_by_analogy": true}, {"formula": "YMgIn", "space_group": "P-62m", "share_of_atoms": 0.25, "formation_energy_eV_per_atom": -0.524, "structure_is_from": "the Materials Project"}], "energy_above_that_mixture_meV_per_atom": 31}, "structure": {"cell": {"a": 5.293, "b": 15.945, "c": 7.53}, "sites": [["Y", "4k", 0, 0, 0.2555], ["Y", "8n", 0, 0.331, 0.2484], ["Mg", "2b", 0.5, 0, 0], ["In", "2c", 0.5, 0, 0.5], ["In", "4i", 0, 0.1589, 0], ["In", "4j", 0, 0.1663, 0.5]], "relaxed_in": "r²SCAN", "before_relaxation": {"source": "a calculated one from the Alexandria database", "space_group": "Cmmm", "cell": {"a": 5.336, "b": 16.059, "c": 7.466}, "sites": [["Y", "4k", 0, 0, 0.2545], ["Y", "8n", 0, 0.3314, 0.2487], ["Mg", "2b", 0.5, 0, 0], ["In", "2c", 0.5, 0, 0.5], ["In", "4i", 0, 0.16, 0], ["In", "4j", 0, 0.1664, 0.5]]}}, "notes_on_the_results": {"notes": ["The YIn in the mixture lies 17 meV per atom below a measured form, which is in space group Pm-3m (COD 1539397).", "The relaxed crystal is itself among the listed phases, one from Alexandria.", "No lower state came from starting with parallel or opposed spins."]}, "run_times": {"relaxation_and_ground_state": ["The learned potential PET-MAD, first guess at the structure, which DFT may not use (12 atoms): 11 s on 4 vCPUs (AMD EPYC).", "r²SCAN single point, 8 runs (12 atoms): from 12 s (120 k-points, light settings) to 57 s (120 k-points, spin-polarised, light settings) on 4 vCPUs (AMD EPYC), summing to 4.3 min.", "r²SCAN single point, 3 runs: from 11 s (12 atoms, 320 k-points) to 15 s (24 atoms, 60 k-points, spin-polarised, light settings) on 16 vCPUs (AMD EPYC), summing to 40 s.", "r²SCAN relaxation (12 atoms, 144 k-points, 5 steps): 15 s on 16 vCPUs (AMD EPYC).", "r²SCAN single point with band energies (12 atoms, 144 k-points, bands at 134 k-points): 15 s on 16 vCPUs (AMD EPYC).", "Together these used 37 vCPU-minutes."]}}